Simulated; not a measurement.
{"material": "amorphous Si₆₉Zn₃₁ oxide", "nominal_atomic_percent": {"O": 62.83, "Si": 25.65, "Zn": 11.52}, "how_its_cells_were_made": "The learned potential PET-MAD-S 1.6 cooled 6 melts of about 101 atoms (starting temperature 3900 to 4500 K) at 85 to 99 K/ps, with its pressure corrected to DFT's, to 45% of their starting temperature, and then to 300 K in a few ps. VASP, in r²SCAN+rVV10 without spin, then relaxed each glass's atoms and volume at 0 K. Springs kept the hot anions from pairing. So fast a quench leaves more disorder than a real glass has, and the composition may really crystallise or unmix.", "cell": "Number 4 of 6. One cell's values scatter about the glass's.", "atoms_in_the_cell": {"O": 64, "Si": 26, "Zn": 12}, "structure": {"method": "A learned potential's quench, last relaxed in r²SCAN+rVV10 by our DFT code.", "cubic_cell_side_angstrom": 11.122, "positions_angstrom": {"O": [[6.84, 9.05, 8.27], [7.61, 4.48, 6.84], [6.62, 7.25, 0.08], [11.02, 9.44, 3.27], [10.3, 5.64, 0.72], [3.16, 1.42, 1.2], [2.88, 6.85, 8.43], [9.77, 2.18, 0.21], [0.91, 7.43, 6.4], [4.41, 9.03, 9.1], [7.13, 5.93, 4.71], [1.57, 2.34, 7.16], [4.48, 1.73, 3.4], [5.25, 2.11, 6.94], [7.49, 2.19, 8.26], [10.73, 4.14, 9.87], [8.11, 7.08, 7.0], [8.52, 2.32, 5.53], [3.11, 3.21, 5.17], [7.99, 5.68, 1.99], [10.04, 4.11, 2.95], [1.07, 0.71, 3.37], [2.17, 8.55, 10.28], [6.01, 4.74, 10.79], [5.27, 4.12, 3.79], [1.22, 7.31, 3.58], [0.12, 0.16, 7.61], [3.37, 7.2, 1.22], [0.68, 1.82, 9.58], [5.75, 0.25, 8.91], [10.3, 11.11, 5.14], [5.54, 2.38, 0.99], [3.31, 8.15, 5.72], [4.96, 9.5, 4.21], [7.28, 10.69, 3.87], [8.67, 0.28, 7.07], [9.66, 5.54, 5.6], [0.82, 7.91, 1.14], [1.49, 9.96, 5.3], [8.5, 10.91, 0.73], [10.07, 2.49, 7.65], [1.82, 4.92, 6.67], [2.75, 9.7, 1.52], [10.86, 10.95, 0.83], [5.72, 7.78, 6.33], [10.0, 9.06, 6.86], [8.4, 5.64, 9.98], [4.87, 10.14, 6.77], [4.88, 5.32, 5.93], [0.49, 3.29, 4.94], [2.14, 9.28, 7.78], [10.09, 6.76, 3.06], [2.85, 3.63, 2.61], [9.69, 9.32, 10.0], [6.22, 6.47, 8.71], [6.49, 8.64, 2.31], [9.6, 8.56, 1.47], [9.59, 1.39, 2.71], [10.71, 6.57, 9.19], [5.21, 2.67, 9.49], [1.06, 2.96, 0.79], [5.37, 10.94, 1.95], [3.55, 3.78, 0.04], [4.78, 6.67, 3.53]], "Si": [[2.93, 8.41, 8.9], [9.99, 5.55, 10.25], [3.94, 3.19, 3.8], [4.78, 8.95, 5.69], [1.85, 8.74, 6.28], [6.1, 9.99, 3.11], [0.45, 10.59, 4.24], [0.34, 1.7, 7.98], [6.71, 7.57, 7.62], [2.65, 3.01, 1.12], [5.48, 9.94, 8.28], [5.14, 3.41, 10.89], [10.04, 10.62, 6.73], [5.55, 5.6, 4.45], [2.32, 8.37, 0.75], [8.11, 5.75, 6.03], [1.72, 3.44, 5.98], [8.62, 1.92, 7.13], [9.54, 5.43, 2.18], [9.58, 0.9, 1.19], [5.91, 1.77, 8.35], [4.72, 1.26, 1.87], [6.82, 6.02, 10.19], [11.1, 2.79, 10.65], [11.08, 7.99, 2.51], [9.66, 9.76, 0.36]], "Zn": [[0.99, 6.13, 7.97], [0.11, 2.49, 3.18], [1.59, 11.11, 1.62], [3.45, 6.12, 6.77], [8.52, 0.82, 4.27], [11.12, 6.58, 4.93], [7.92, 7.56, 1.64], [2.99, 7.04, 3.2], [9.67, 3.75, 4.91], [5.89, 3.79, 6.58], [9.96, 8.25, 8.52], [5.22, 7.52, 1.4]]}}, "density": {"method": "The volume that VASP's r²SCAN+rVV10 gave after the learned potential's quench.", "known_error": "It was 4% from the measured density (root mean square) in 45 oxide glasses and dense films.", "g_per_cm3": 3.06}, "thermal_conductivity": {"method": "Calculated by the harmonic theory of Allen and Feldman, in r²SCAN+rVV10 without spin, by our plane-wave PAW DFT code. That relaxed the cell's atoms again at its volume, to 0.003 eV/Å, and found its force constants by perturbation theory, at 500 eV and Γ. They were interpolated to 4×4×4 wavevectors, with the long-ranged forces of the Born charges. A mode's diffusivity sums its couplings to the others by the heat flux, and we gave that sum's delta function a Gaussian's standard deviation of 1.4 meV, which is four spacings of the lower half of the modes. The modes have Bose–Einstein statistics, and the structure is frozen at every temperature. Anharmonicity, the long free paths of sound waves, any electrons' heat and a film's interfaces are left out.", "known_error": "It usually reads low, and it failed its check on films. For about 55 bulk oxide glasses at room temperature, it gave a median 0.8 of the measured value, and 0.65 to 1.1 for eight in ten. About a quarter of those were measured as diffusivities, which we multiplied by our own heat capacities. For 19 oxide and nitride films the median was 0.8 too, but that range was 0.5 to 1.6, and it predicted the changes between one laboratory's films no better than assuming none. In–Zn and In–Ga–Zn oxides read 0.45 to 0.75, and no oxide of Hf or Zr could be checked. Other temperatures are nearly unchecked, and the cold values can be much lower still, as Si₃N₄'s was at 100 K.", "at_300_k_w_per_m_k": 0.759, "along_x_y_and_z_at_300_k_w_per_m_k": [0.676, 0.772, 0.831], "by_temperature_w_per_m_k": {"100 K": 0.407, "150 K": 0.543, "200 K": 0.638, "250 K": 0.707, "300 K": 0.759, "400 K": 0.833, "500 K": 0.879, "600 K": 0.91}}, "dielectric_response": {"method": "Perturbation theory in r²SCAN+rVV10 by our DFT code, on a shifted 2×2×2 mesh, with the ions' part from the harmonic modes at Γ. One soft mode can dominate that part in a cell.", "known_error": "These weren't themselves checked against measurements. In 356 oxide cells both constants were a median 2% above those of a method in VASP, whose static constant erred by about 25% against measured oxides. That one was 1.6 to 1.8 times too high for five of nine films with much La or Zr, and only 0.4 to 0.6 of the four highest measured constants, those of Nb₂O₅, SrTa₂O₆, LaLuO₃ and a bismuth borate.", "electronic_dielectric_constant": 2.52, "static_dielectric_constant": 5.74, "mean_born_charges_e": {"O": -1.67, "Si": 3.2, "Zn": 1.99}}, "run_times": ["r²SCAN+rVV10 relaxation, perturbation theory with a field and Allen–Feldman sums in our DFT code (102 atoms): 502 s on 16 vCPUs (AMD EPYC)."]}